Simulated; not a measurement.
{"formula": "In2Te3", "space_group": "Imm2", "property": "surface energy and band edges", "of": {"face": "(1 1 0)", "termination": "Te, with In at 0.79 Å beneath it as cut"}, "method": {"name": "r²SCAN+rVV10 on a slab, with HSE06 for the band edges that are marked so", "program": "dft", "known_error": "In our tests on ten faces, ionisation energies were on average 0.4 eV off in HSE06 and 0.8 in r²SCAN, and up to 1.1 and 1.7 too low (MgO), and seven faces' affinities 0.3 and 0.4 eV off on average, and up to 0.9 and 1.2; the surface energy is untested."}, "notes": ["The cut breaks 4.6 In–Te (2.85 Å) bonds per nm², for the two new faces together.", "The slab is bare and stoichiometric. A learned potential (PET-OMat) chose its cut and starting positions, from which r²SCAN+rVV10 relaxed it, with its middle held. A reconstruction may have been missed.", "The values leave out spin–orbit coupling.", "The remaining notes are on the crystal's structure and ground state.", "Without spin–orbit coupling, a narrow gap in r²SCAN+rVV10 of a compound of Sb, Te, Hg or Tl can be too wide as well as too narrow."], "caution": "The crystal's structure or ground state is in some doubt; see the notes after the results.", "values": {"surface_energy_J_per_m2": 0.41, "ionisation_energy_eV": 5.21, "electron_affinity_eV": 4.65, "ionisation_energy_hse06_eV": 5.47, "electron_affinity_hse06_eV": 4.54, "gap_at_face_eV": 0.56, "tensile_surface_stress_averaged_over_directions_N_per_m": 0.0, "outer_atoms_move_out_from_slab_middle_A": {"Te": 0.06}}, "structure": {"cell": {"a": 4.377, "b": 13.178, "c": 6.247}, "sites": [["In", "4d", 0, 0.16, 0], ["Te", "2a", 0, 0, 0.2784], ["Te", "4d", 0, 0.3502, 0.2085]], "relaxed_in": "r²SCAN+rVV10", "starting_structure": "a calculated one from the Materials Project", "slab": {"atoms": 30, "thickness_A": 24.9, "surface_cell": {"a": 6.25, "b": 7.61, "gamma": 114.2}}}, "ground_state": {"method": "r²SCAN+rVV10", "program": "dft", "energy_above_hull_meV_per_atom": 9, "magnetic_order": "none"}, "notes_on_the_results": {"notes": ["The remaining notes are on the crystal's structure and ground state.", "The crystal lies 9 meV per atom above another structure of this formula, one from our own calculations in space group Cc."]}, "run_times": {"this_property": ["The learned potential PET-OMat, first guess at the structure, which DFT may not use (5 atoms): 11 s on 4 vCPUs (AMD EPYC).", "The learned potential PET-OMat, screening and relaxations of candidate slabs, 3 runs (at most 128 atoms): from 33 s (1 face) to 3.7 min (14 faces) on 16 vCPUs, summing to 5.0 min.", "r²SCAN+rVV10 relaxation in a fixed cell, 8 runs (cell with vacuum): from 20 s (10 atoms, 24 k-points, 6 steps) to 61 s (30 atoms, 12 k-points, 8 steps) on 16 vCPUs (AMD EPYC), summing to 5.2 min.", "r²SCAN+rVV10 single point, 8 runs: from 13 s (10 atoms, 126 k-points) to 39 s (35 atoms, 15 k-points, cell with vacuum) on 16 vCPUs (AMD EPYC), summing to 3.1 min.", "r²SCAN+rVV10 single point, 8 runs: from 10 s (10 atoms, 12 k-points, cell with vacuum) to 27 s (20 atoms, 8 k-points, cell with vacuum) on 4 vCPUs (AMD EPYC), summing to 2.5 min.", "r²SCAN+rVV10 single point with band energies, 4 runs (cell with vacuum): from 22 s (15 atoms, 35 k-points, bands at 26 k-points) to 72 s (30 atoms, 21 k-points, bands at 21 k-points) on 16 vCPUs (AMD EPYC), summing to 3.6 min.", "r²SCAN+rVV10 single point with band energies, 2 runs (5 atoms, bands at 1 k-point): 7 s (72 k-points) and 8 s (135 k-points) on 4 vCPUs (AMD EPYC).", "HSE06 single point with band energies (5 atoms, 72 k-points, bands at 3 k-points): 24 s on 16 vCPUs (AMD EPYC).", "HSE06 single point, 4 runs (cell with vacuum): from 15 s (10 atoms, 12 k-points) to 2.3 min (25 atoms, 9 k-points) on 16 vCPUs, summing to 4.2 min.", "Together these used 5.9 vCPU-hours.", "These runs were for 4 cuts of its faces together."]}}